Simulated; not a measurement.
{"formula": "Tl2InGaBr6", "space_group": "R-3", "property": "refractive index and optical absorption", "method": {"name": "r²SCAN+rVV10 by independent particles, moved to HSE06's gap, without excitons, local fields, phonons or spin–orbit coupling", "program": "dft", "known_error": "In our tests on 54 crystals with direct gaps over 1.2 eV, it missed the refractive index measured below the gap by 3% on average, while Abbe numbers were about a quarter too high, and absorption near the edge was often only half the measured."}, "notes": ["The onsets share the error of HSE06's gap. In our tests on 150 semiconductors to which it gave 1 to 4 eV, HSE06 missed the measured gap by 0.3 eV on average, and was up to about 1 eV too narrow in ionic ones.", "In our tests on five halides of Tl or Pb, HSE06's gap with the coupling was 0.4 to 1.0 eV narrower than the measured one.", "Coordinates of k are in the reciprocal axes of the conventional cell.", "The remaining notes are on the crystal's structure and ground state.", "Without spin–orbit coupling, the gap in r²SCAN+rVV10 of a halide of Tl or Pb is typically about 10% too narrow."], "caution": "The crystal's structure or ground state is in some doubt; see the notes after the results.", "structure": {"cell": {"a": 7.979, "c": 17.825}, "sites": [["Tl", "6c", 0, 0, 0.2393], ["In", "3a", 0, 0, 0], ["Ga", "3b", 0, 0, 0.5], ["Br", "18f", 0.0302, 0.431, 0.753]], "relaxed_in": "r²SCAN+rVV10", "starting_structure": "a calculated one from the Alexandria database"}, "values": {"refractive_index_at_long_wavelengths": 2.22, "electronic_permittivity": 4.93, "refractive_index_at_589_nm": 2.48, "refractive_index_at_589_nm_by_polarisation": {"across c": 2.56, "along c": 2.33}, "birefringence_at_long_wavelengths": 0.101, "birefringence_at_589_nm": 0.226, "abbe_number": null, "onset_of_direct_absorption_at_1_per_μm_eV": 2.45, "onset_above_band_gap_eV": 0.41, "onset_of_direct_absorption_at_10_per_μm_eV": 2.48, "direct_absorption_at_589_nm_per_μm": 0, "efficiency_of_an_ideal_solar_cell_0.5_μm_thick_by_direct_absorption_percent": 10.8}, "ground_state": {"method": "r²SCAN+rVV10", "program": "dft", "energy_above_hull_meV_per_atom": 76, "magnetic_order": "none"}, "notes_on_the_results": {"notes": ["Every transition is moved up by 0.45 eV, which makes the least direct gap 2.45 eV, as in HSE06. The band gap in HSE06 is 2.03 eV, and without phonons nothing is absorbed between the two.", "The transition across r²SCAN+rVV10's least direct gap, at the zone-boundary point k = (0.5, 0, 0.5), is allowed: its Kane energy 2|p|²/m is 2.10 eV, as a mean over polarisations (2.9 across c and 0.54 along c).", "Up to 9 eV, the mean ε₂, smoothed by 0.1 eV, has peaks of 4.1 at 2.6 eV and 9.0 at 6.1 eV.", "The mean index rises by 0.5881 from 656 to 486 nm, for an Abbe number of 2.5, which doesn't count, since the crystal absorbs at or near those wavelengths.", "Sunlight (AM1.5G) offers 13.8 mA/cm² above the band gap of 2.03 eV, of which a film 500 nm thick on a mirror, with no reflection at its front, absorbs 6.8 by direct transitions. With only the radiative loss of a perfect absorber with that gap, a film's efficiency would be 10.8%. With so indirect a gap a real film also absorbs with a phonon's help, as silicon does, and could be far more efficient.", "The remaining notes are on the crystal's structure and ground state.", "The crystal's relaxation moved far from the starting structure.", "The crystal's relaxation began in space group R3 with 10 atoms in the primitive cell, and ended within 0.03 Å of the higher symmetry of space group R-3."]}, "run_times": {"this_property": ["HSE06 single point with band energies (10 atoms, 3×3×3 k-mesh, bands at 3 k-points): 35 s on 16 vCPUs (Intel Xeon).", "r²SCAN+rVV10 single point with independent-particle optics (10 atoms, 4×4×4 k-mesh, 104 bands, k·p interpolation between the k-points): 79 s on 4 vCPUs (Intel Xeon).", "r²SCAN+rVV10 single point with independent-particle optics (10 atoms, 4×4×4 k-mesh, 1 k-point for the optics, 21 empty bands): 50 s on 4 vCPUs (Intel Xeon).", "Together these used 18 vCPU-minutes."]}}